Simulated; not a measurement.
{"formula": "Cd4TeSeS2", "space_group": "I-42m", "property": "Seebeck coefficient against doping and temperature", "of": {"carriers": "holes"}, "method": {"name": "Boltzmann equation at a constant relaxation time, on HSE06's bands with spin–orbit coupling, as our own script fitted them to its levels and r²SCAN's", "program": "The DFT code and BoltzTraP2 26.3.1"}, "notes": ["BoltzTraP2 interpolated the bands from 98 k-points that symmetry leaves distinct, and misses further points near the edges by about 1 meV.", "Each mass is that of one parabolic band with as many holes and the same conductivity or Seebeck coefficient.", "The values without an axis are for grains of all orientations side by side.", "While one sign of carrier conducts, the coefficient depends on how the relaxation time changes with energy, and not on its length. The second set of values has scattering in proportion to the density of states, which in doped crystals missed measurements by more, nearly always falling short, and sometimes had the wrong sign.", "Doping only moves the Fermi level in the static crystal's bands, which is crude at 10²¹ per cm³. Phonon drag and polarons are left out, and whether the crystal can be so doped or so heated isn't calculated.", "The remaining notes are on the crystal's structure and ground state.", "Without spin–orbit coupling, a narrow gap in r²SCAN+rVV10 of a compound of Sb, Te, Hg or Tl can be too wide as well as too narrow.", "With spin–orbit coupling a gap in r²SCAN+rVV10 is usually too narrow, so it needn't be nearer the real one than the gap without."], "caution": "Some of these results are doubtful; see the notes after them.", "values": {"net_doping_per_cm3": [1e+18, 1e+19, 1e+20, 1e+21], "seebeck_coefficient_microvolt_per_K": {"300 K": [436, 255, 131, 50], "600 K": [594, 399, 225, 99], "900 K": [678, 481, 292, 138]}, "seebeck_coefficient_with_scattering_by_density_of_states_microvolt_per_K": {"300 K": [322, 142, 51, 12], "600 K": [463, 271, 116, 29], "900 K": [549, 355, 176, 54]}, "seebeck_coefficient_by_axis_microvolt_per_K": {"a": {"300 K": [427, 246, 128, 52], "600 K": [590, 395, 224, 104], "900 K": [679, 482, 295, 143]}, "c": {"300 K": [470, 284, 141, 43], "600 K": [606, 410, 227, 86], "900 K": [674, 476, 284, 120]}}, "conductivity_over_relaxation_time_1e18_per_ohm_m_s": {"300 K": [0.044, 0.41, 3.3, 28], "600 K": [0.034, 0.34, 3.2, 27], "900 K": [0.03, 0.3, 2.9, 25]}, "conductivity_over_relaxation_time_by_axis_1e18_per_ohm_m_s": {"a": {"300 K": [0.052, 0.48, 3.7, 31], "600 K": [0.038, 0.38, 3.5, 30], "900 K": [0.033, 0.33, 3.2, 28]}, "c": {"300 K": [0.028, 0.27, 2.7, 22], "600 K": [0.026, 0.26, 2.5, 21], "900 K": [0.023, 0.23, 2.3, 18]}}, "undoped_seebeck_coefficient_microvolt_per_K": {"900 K": -582}, "undoped_seebeck_coefficient_with_scattering_by_density_of_states_microvolt_per_K": {"900 K": -814}, "undoped_seebeck_coefficient_by_axis_microvolt_per_K": {"a": {"900 K": -549}, "c": {"900 K": -650}}, "undoped_conductivity_over_relaxation_time_1e18_per_ohm_m_s": {"900 K": 0.00055}, "undoped_conductivity_over_relaxation_time_by_axis_1e18_per_ohm_m_s": {"a": {"900 K": 0.00055}, "c": {"900 K": 0.00054}}, "undoped_carriers_of_each_sign_per_cm3": {"900 K": 2800000000000000.0}, "fermi_level_below_the_valence_band_top_eV": {"300 K": [-0.06, 0.01, 0.1, 0.29], "600 K": [-0.2, -0.08, 0.06, 0.27], "900 K": [-0.38, -0.2, -0.01, 0.24]}, "conductivity_mass_in_electron_masses": {"300 K": [0.64, 0.69, 0.84, 1.0], "600 K": [0.83, 0.84, 0.89, 1.0], "900 K": [0.94, 0.95, 0.98, 1.1]}, "seebeck_mass_in_electron_masses": {"300 K": [0.64, 0.71, 1.1, 1.7], "600 K": [1.1, 1.1, 1.3, 1.8], "900 K": [1.4, 1.4, 1.5, 1.8]}, "highest_power_factor_over_relaxation_time_1e10_W_per_m_K2_s": {"300 K": 7.0, "600 K": 26, "900 K": 47}, "doping_at_that_power_factor_per_cm3": {"300 K": 4e+20, "600 K": 1e+21, "900 K": 1e+21}, "seebeck_coefficient_at_that_power_factor_microvolt_per_K": {"300 K": 79, "600 K": 99, "900 K": 138}, "with_a_coefficient_of_at_least_100_microvolt_per_K": {"highest_power_factor_over_relaxation_time_1e10_W_per_m_K2_s": {"300 K": 6.8, "600 K": 26}, "doping_at_that_power_factor_per_cm3": {"300 K": 2e+20, "600 K": 1e+21}, "seebeck_coefficient_at_that_power_factor_microvolt_per_K": {"300 K": 101, "600 K": 101}}, "gap_of_these_bands_eV": 1.44}, "structure": {"cell": {"a": 6.09, "c": 12.104}, "sites": [["Cd", "8i", 0.2392, 0.2392, 0.3644], ["Te", "2a", 0, 0, 0], ["Se", "2b", 0, 0, 0.5], ["S", "4d", 0, 0.5, 0.25]], "relaxed_in": "r²SCAN+rVV10", "starting_structure": "a calculated one from the Alexandria database"}, "ground_state": {"method": "r²SCAN+rVV10", "program": "dft", "energy_above_hull_meV_per_atom": 24, "magnetic_order": "none"}, "notes_on_the_results": {"notes": ["The bands are r²SCAN's, corrected by a fit to HSE06's own levels at 35 k-points. Near the edges the fit misses a point that is left out of it by about 1 meV, on average.", "The bands have a gap of 1.44 eV, against a gap of 1.00 eV in r²SCAN with spin–orbit coupling.", "Within 0.3 eV of their top, the valence bands have maxima at Γ (one valley) and at Γ (one valley, 0.11 eV lower).", "The undoped values hang on the gap, and the coefficient above all on the assumption that electrons and holes have the same relaxation time. At 900 K they hold only for a perfect crystal, since a real one's defects can outnumber so few carriers. At 900 K the coefficient can be tens of μV/K off, since the sums count no state over 18 kT from the Fermi level. At 300 and 600 K the gap is too wide for the sums to give them.", "The highest power factor is sought among the dopings of 10¹⁷ to 10²¹ per cm³ that give the coefficient the carriers' own sign, and leave the Fermi level within 0.5 eV of the gap. At 600 and 900 K it is still rising at one of those limits. At 300 and 600 K its coefficient is under 100 μV/K in size, so the carriers' own conduction of heat would leave a poor thermoelectric."], "on_the_method": {"known_error": "In our only tests with gaps over 1 eV in r²SCAN, on three oxides and TiCoSb, whose gaps reach 2.2 eV, it fell short of all 14 measured coefficients, typically by a third."}}, "run_times": {"this_property": ["r²SCAN single point, 2 runs (8 atoms): 6 s (75 k-points) and 24 s (200 k-points) on 4 vCPUs.", "r²SCAN single point with band energies, 2 runs (8 atoms, 75 k-points): 11 s (bands at 49 k-points) and 15 s (bands at 3 k-points) on 4 vCPUs (Intel Xeon).", "r²SCAN+SOC single point with band energies, 4 runs (8 atoms, 75 k-points): from 19 s (bands at 27 k-points) to 57 s (bands at 59 k-points) on 16 vCPUs (AMD EPYC), summing to 1.9 min.", "r²SCAN+SOC single point with band energies (8 atoms, 75 k-points, bands at 5 k-points): 26 s on 4 vCPUs (AMD EPYC).", "Gaussian-process model of a hybrid's correction to the bands, 3 runs: 1 to 2 s each on 4 vCPUs (AMD EPYC), summing to 4 s.", "HSE06+SOC single point with band energies, 2 runs (8 atoms, 16 k-points, light settings): 2.9 min (bands at 12 k-points) and 4.9 min (bands at 18 k-points) on 16 vCPUs (AMD EPYC).", "BoltzTraP2, band interpolation and Boltzmann transport (8 atoms, 8 bands, 98 irreducible k-points): 10 s on 4 vCPUs (AMD EPYC).", "BoltzTraP2, band interpolation and search for valleys (8 atoms, 8 bands, 98 irreducible k-points): 9 s on 4 vCPUs (AMD EPYC).", "Together these used 2.7 vCPU-hours."]}}